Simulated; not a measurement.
{"formula": "MgAs4", "space_group": "P4_12_12", "property": "point defect", "of": {"defect": "O on As's site", "site": ["As", "8b", 0.0205, 0.9007, 0.1251]}, "method": {"name": "r²SCAN supercell at one k-point, searched from several starting structures in PBEsol, corrected for its size, and set against HSE06's band edges", "program": "VASP 6.6.1, with our DFT code for the band edges and the permittivity, and pydefect 0.10.1 for the correction"}, "notes": ["O₂ is taken as no richer than at 1000 K and 1 bar, and all else is at 0 K.", "Only the nearest neighbours are listed, so longer bonds may be left out.", "The remaining notes are on the crystal's structure and ground state.", "The gap in r²SCAN is typically 20 to 30% too narrow, by our tests."], "values": {"host_band_gap_eV": 1.47, "stable_charges": [1, 0, -1], "transition_levels": [{"charges": "+1/0", "above_valence_band_eV": 0.26, "below_conduction_band_eV": 1.22}, {"charges": "0/-1", "above_valence_band_eV": 0.71, "below_conduction_band_eV": 0.76}], "formation_energy_with_fermi_level_at_valence_band_top_eV": {"+1": 2.92, "0": 3.18, "-1": 3.88}, "formation_energy_with_fermi_level_in_mid_gap_eV": 3.15, "growth_for_these_energies": {"favours_the_defect": "most", "chemical_potentials_from_elements_at_0_K_eV": {"O": -4.42, "As": 0.0}, "in_equilibrium_with": ["elemental As", "solid MgO from the Materials Project"]}, "unpaired_electrons": {"+1": 0, "0": 1, "-1": 0}, "capture_of_a_carrier": {"charge_before": 0, "captures": "electron", "zero_phonon_line_eV": 0.76, "relaxation_energy_eV": 0.19, "mean_phonon_energy_meV": 22, "huang_rhys_factor": 8.5, "classical_barrier_to_nonradiative_capture_eV": 0.44, "emission_peak_if_radiative_eV": 0.57, "emission_width_at_300_K_eV": 0.24}}, "structure": {"cell": {"a": 5.435, "c": 15.895}, "sites": [["Mg", "4a", 0.1974, 0.1974, 0], ["As", "8b", 0.0205, 0.9007, 0.1251], ["As", "8b", 0.0692, 0.676, 0.7975]], "relaxed_in": "r²SCAN", "starting_structure": "a measured one from the Crystallography Open Database"}, "ground_state": {"method": "r²SCAN", "program": "our DFT code", "energy_above_hull_meV_per_atom": 0, "magnetic_order": "none"}, "notes_on_the_results": {"notes": ["Charges from +1 to −1 were calculated, in a supercell of 80 atoms whose images lie 10.9 Å apart. There, at one mean-value k-point, away from Γ, VASP relaxed 13 defect structures with PBEsol, and then, with r²SCAN, the best at each charge that the defect held. A relaxation stops, often at its first step in the second functional, once it is predicted to gain under 4 meV more in the first or 8 meV in the second, and that gain is counted. One that runs out of steps may have up to 50 meV left. The size correction (after Kumagai and Oba) uses a static permittivity of 12.5 to 15.4 by axis. Of two sites it is on the one that is lowest at a charge of +1, by 1.17 eV in PBEsol. Its other charges were started only there, and on another site its levels may differ.", "Aligned by the mean electrostatic potential, HSE06's valence-band top lies 0.19 eV below r²SCAN's, and its conduction-band bottom 0.14 eV above r²SCAN's, whose gap is 1.14 eV with the supercell's settings. Unless it is said below, a deep level stays put while those edges move, so its depth changes by that edge's shift.", "At a charge of +1, it has 1 As at 1.84 Å and 2 Mg at 2.08 Å, where As had 2 As at 2.43 Å and 2 Mg at 2.74 Å (of which 1 As is now 3.58 Å away), and lies 0.5 Å off the site, and one As atom has moved 0.8 Å away from the defect's site. At a charge of 0, with one unpaired electron and 55% of the atoms' spin on one As, it has 1 As at 1.84 Å and 2 Mg at 2.07 to 2.11 Å, where As had 2 As at 2.43 Å and 2 Mg at 2.74 Å (of which 1 As is now 3.18 Å away), and lies 0.6 Å off the site. At a charge of −1, it has 1 As at 1.85 Å and 2 Mg at 2.05 to 2.09 Å, where As had 2 As at 2.43 Å and 2 Mg at 2.74 Å (of which 1 As is now 3.08 Å away), and lies 0.8 Å off the site.", "At a charge of 0 the defect can capture an electron from the conduction-band bottom, which frees 0.76 eV. The atoms then move, by 5.1 amu^½ Å in mass-weighted distance, and give 0.19 eV to phonons, so the emission peaks at 0.57 eV. Of that relaxation, 0.02 eV is the correction for the cell's size, mostly for the ions' polarisation beyond it. The motion and its forces are only those within the cell. By the forces that set off that motion, the phonons' mean energy is 22 meV, and so the Huang–Rhys factor is 8.5. That makes the band 0.15 eV wide at half its height in the cold, and 0.24 eV at 300 K. The two states' parabolas cross 0.44 eV up, which is the classical barrier to capture without light. Any error in HSE06's gap passes into these energies. Stiff modes rule the phonons' mean energy, so the Huang–Rhys factor is a lower bound. In our tests in GaN, this method's emission peaks were 0.15 to 0.9 eV too low."], "on_the_method": {"known_error": "Twenty donors' levels were 0.15 eV from measured ones on average, but the seven deeper than 0.1 eV were 0.4 off and the worst 1.4; formation energies were 0.5 eV off for Schottky and Frenkel pairs, nearly all in halides, and a like calculation of neutral oxygen vacancies was 0.8 eV off."}}, "run_times": {"this_property": ["Our DFT code, r²SCAN single point (20 atoms, 18 k-points): 17 s on 4 vCPUs (Intel Xeon).", "Our DFT code, HSE06 single point with band energies (20 atoms, 36 k-points, bands at 3 k-points): 4.5 min on 16 vCPUs (Intel Xeon).", "Our DFT code, r²SCAN single point with band energies (20 atoms, 36 k-points, bands at 4 k-points): 36 s on 4 vCPUs (Intel Xeon).", "Our DFT code, r²SCAN DFPT Γ-point phonons, permittivity and Born charges with their ground state (20 atoms, 50 k-points, further k-points of its own for the field's response): 3.2 min on 16 vCPUs (AMD EPYC).", "pydefect, finite-size charge corrections, 13 runs: 2 s each on 4 vCPUs (AMD EPYC), summing to 26 s.", "Its runs, timed or not, include those on the perfect crystal, and any on an element, but not those behind its hull of competing phases."]}}